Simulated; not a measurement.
{"formula": "Ba3Cr2PuO9", "space_group": "P-3m1", "property": "magnetic ground state among collinear orders", "method": {"name": "r²SCAN+U (U = 1 eV on Cr and 1 eV on Pu)", "program": "dft", "known_error": "On oxides and halides with a U in our tests, it told rightly whether a magnet has a net moment or is an antiferromagnet in 158 of 184, missed measured ordered moments by 0.3 μB on average, and gave an order to 10 of 11 that really have none."}, "notes": ["The moments are spins alone, and a site's is that within a sphere whose radius is about 0.4 of its atom's shortest bond.", "A label such as O2 counts that element's sites, in the structure's order.", "The values with spin–orbit coupling rest on a further run, with no atom moved and the spins started along c. All the others leave it out. A small change in an actinide's spin doesn't show that the coupling matters little.", "The moments on plutonium are the spins alone, without the orbital moment, which opposes the spin and is usually as large or larger. The real moments on plutonium, and their order, may be quite different, or they may vanish.", "In our tests on oxides, the gap in r²SCAN with a U missed measured ones by 0.5 eV on average, and was about as often too wide as too narrow.", "With spin–orbit coupling a gap in r²SCAN+U is usually too narrow, so it needn't be nearer the real one than the gap without."], "caution": "Some of these results are doubtful; see the notes after them.", "values": {"magnetic_order": "antiferromagnetic", "kind_of_order_is_decided_in_this_method": true, "net_moment_μB_per_formula_unit": 0.0, "site_moments_μB": {"Cr": [2.32, -2.32], "Pu": [2.33, -2.33], "O2": [0.08, -0.08]}, "with_spin_orbit": {"sizes_of_spin_moments_μB": {"Cr": 2.33, "Pu": 2.15}}, "without_it_on_the_same_k_points": {"sizes_of_spin_moments_μB": {"Cr": 2.32, "Pu": 2.33}}, "list_of_orders": [{"order": "the ground state's order (spins opposed in all of the Cr–Cr pairs at 3.97 Å and none of the Cr–Pu pairs at 4.13 Å)", "energy_meV_per_magnetic_atom": -45}, {"order": "spins opposed in all of the Cr–Cr pairs at 3.97 Å and half of the Cr–Pu pairs at 4.13 Å", "energy_meV_per_magnetic_atom": -33}, {"order": "spins opposed in 2/3 of the Cr–Cr pairs at 3.97 Å and 1/3 of the Cr–Pu pairs at 4.13 Å", "energy_meV_per_magnetic_atom": -23}, {"order": "spins opposed in all of the Cr–Cr pairs at 3.97 Å and all of the Cr–Pu pairs at 4.13 Å", "energy_meV_per_magnetic_atom": -20}, {"order": "parallel spins", "energy_meV_per_magnetic_atom": 0}, {"order": "Cr opposed to Pu (spins opposed in none of the Cr–Cr pairs at 3.97 Å and all of the Cr–Pu pairs at 4.13 Å)", "energy_meV_per_magnetic_atom": 44}]}, "structure": {"cell": {"a": 5.738, "c": 7.124}, "sites": [["Ba", "1a", 0, 0, 0], ["Ba", "2d", "1/3", "2/3", 0.3127], ["Cr", "2d", "1/3", "2/3", 0.8488], ["Pu", "1b", 0, 0, 0.5], ["O", "3e", 0.5, 0, 0], ["O", "6i", 0.1698, 0.8302, 0.6708]], "relaxed_in": "r²SCAN+U (U = 1 eV on Cr and 1 eV on Pu)", "starting_structure": "a calculated one from the Alexandria database"}, "ground_state": {"method": "r²SCAN+U", "program": "dft", "energy_above_hull_meV_per_atom": 62}, "notes_on_the_results": {"notes": ["By their coarse meshes of k-points, the list's energies can be several meV off.", "Spins are opposed in all of the Cr–Cr pairs at 3.95 Å and in none of the Cr–Pu pairs at 4.14 Å. The spins form (001) layers 2.1 to 2.5 Å apart, three up and three down. The pairs that O bridges at over 140° are Cr–O–Cr at 3.95 Å (180°), all opposed; and Cr–O–Pu at 4.14 Å (178°), all parallel.", "This is the lowest state found from 11 collinear starts. The list's distances and energies, per Cr or Pu atom, are from rougher runs with fewer k-points, on the structure relaxed from parallel spins. With the two compared states relaxed and with the full k-points, this state lies 47 meV per Cr or Pu atom below parallel spins. The list leaves out further states, from −13.3 up.", "The electrons with a U may settle in several states, and this is the lowest that a search found in this cell."]}}